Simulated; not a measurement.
{"formula": "SrBi2As2", "space_group": "R-3m", "property": "relaxed structure and formation energy", "method": {"name": "r²SCAN+rVV10", "program": "dft", "known_error": "On layered crystals in our tests, it missed measured formation enthalpies by 0.08 eV per atom and volumes by 1.9% on average. Its competing phases and elements may have used any of our builds. Put on one zero, their energies agreed within 0.13 meV per atom in nine of ten, but about one magnetic run in fifty ended in another state."}, "notes": ["A learned potential took the relaxation's first steps, and DFT finished it. No distortion of lower symmetry was looked for, except any that an order of spins or orbitals brings, so the crystal may be unstable against one.", "The values with spin–orbit coupling rest on a further run, with no atom moved. All the others leave it out. In our tests on four compounds of Pb, formation energies lay 0.12 eV per atom below measured enthalpies on average without the coupling, and 0.03 below with it.", "The hull is built from a list of measured and predicted phases of these elements, in the same method. Most of those were relaxed by a learned potential and then loosely by DFT, which in a few left the potential's cell as it was.", "Without spin–orbit coupling, which lowers free atoms of Tl, Pb, Bi and Po, the cohesive energy is too high.", "The states at the Fermi level are averaged over about 0.1 eV.", "The formation energy is relative to fcc Sr (ferromagnetic in r²SCAN+rVV10, unlike the real metal; the moments lower that metal by about 8 meV per Sr atom), rhombohedral Bi and grey As.", "Our list of phases has no other structure of this formula, so none was compared."], "structure": {"cell": {"a": 4.591, "c": 24.702}, "sites": [["Sr", "3a", 0, 0, 0], ["Bi", "6c", 0, 0, 0.2133], ["As", "6c", 0, 0, 0.4082]], "relaxed_in": "r²SCAN+rVV10", "before_relaxation": {"source": "a calculated one from the Alexandria database", "space_group": "R-3m", "cell": {"a": 4.633, "c": 25.305}, "sites": [["Sr", "3a", 0, 0, 0], ["Bi", "6c", 0, 0, 0.2141], ["As", "6c", 0, 0, 0.4078]]}}, "values": {"formation_energy_eV_per_atom": -0.426, "energy_above_hull_meV_per_atom": 138, "cohesive_energy_eV_per_atom": 3.06, "band_gap_eV": 0.0, "states_at_fermi_level_per_eV_per_atom": 0.3, "unenhanced_sommerfeld_coefficient_mJ_per_K2_per_mol_of_atoms": 0.7, "density_g_per_cm3": 7.24, "volume_Å3_per_atom": 30.06, "magnetic_order": "none", "formation_energy_with_spin_orbit_eV_per_atom": -0.405, "band_gap_with_spin_orbit_eV": 0.0, "states_at_fermi_level_with_spin_orbit_per_eV_per_atom": 0.32, "dimensions_of_bonding": 2, "is_polar": false, "nearest_neighbours_Å": {"Bi–As": 2.88, "Sr–As": 3.23}, "neighbours": {"Sr": "6 As at 3.23 Å [SrAs₆ octahedron]", "Bi": "3 As at 2.88 Å [BiAs₃ trigonal pyramid]", "As": "3 Bi at 2.88 Å and 3 Sr at 3.23 Å"}, "shortest_distances_of_other_pairs_Å": {"Bi–Bi": 3.51, "Sr–Bi": 3.98}, "lowest_mixture_of_other_formulas": [{"formula": "Bi", "share_of_atoms": 0.4}, {"formula": "SrAs3", "space_group": "C2/m", "share_of_atoms": 0.32, "formation_energy_eV_per_atom": -0.746, "structure_is_from": "the Materials Project"}, {"formula": "Sr3As4", "space_group": "Fdd2", "share_of_atoms": 0.28, "formation_energy_eV_per_atom": -1.163, "structure_is_from": "the Materials Project"}], "energy_above_that_mixture_meV_per_atom": 138}, "notes_on_the_results": {"notes": ["Through its 6 As, Sr shares edges with 6 Sr and 6 Bi, and corners with 6 Bi. Through its 3 As, Bi shares edges with 3 Sr, and corners with 3 Sr and 6 Bi (Bi–As–Bi 106°).", "The strongest bonds, judged by their lengths, form layers, and the shortest contact between those is Bi–Bi at 3.51 Å.", "No moments survive from a start with parallel spins.", "Its electrons could fill whole bands, but these overlap the next by at least 1.44 eV."]}, "run_times": {"relaxation_and_ground_state": ["The learned potential PET-MAD, first guess at the structure, which DFT may not use (5 atoms): 12 s on 4 vCPUs (Intel Xeon).", "r²SCAN+rVV10 single point, 3 runs (5 atoms): from 7 s (64 k-points, spin-polarised) to 7 s (256 k-points, light settings) on 4 vCPUs, summing to 21 s.", "r²SCAN+rVV10 relaxation (5 atoms, 256 k-points, 7 steps): 13 s on 4 vCPUs (Intel Xeon).", "r²SCAN+rVV10 relaxation (5 atoms, 722 k-points, 6 steps): 8 s on 16 vCPUs (AMD EPYC).", "r²SCAN+rVV10 single point with band energies (5 atoms, 338 k-points, bands at 154 k-points): 16 s on 4 vCPUs (AMD EPYC).", "r²SCAN+rVV10 single point with density of states (5 atoms, 196 k-points, 1,568-point k-mesh for the density of states): 9 s on 4 vCPUs (AMD EPYC).", "r²SCAN+rVV10+SOC single point with density of states (5 atoms, 196 k-points, 1,568-point k-mesh for the density of states): 15 s on 16 vCPUs (Intel Xeon).", "Together these used 11 vCPU-minutes."]}}